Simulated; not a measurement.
{"material": "amorphous As₄₁Ge₂₂S₃₇", "nominal_atomic_percent": {"As": 41.0, "Ge": 22.0, "S": 37.0}, "how_its_cells_were_made": "A learned potential (a NEP) cooled 6 melts of about 100 atoms (starting temperature 1200 K) at 0.7 K/ps, under 0.3 GPa, and another, PET-MAD, annealed them. VASP, in r²SCAN+rVV10 without spin, then relaxed each glass's atoms and volume at 0 K. The melts were cooled under a load, which was chosen to bring six trial glasses near their measured densities. So fast a quench leaves more disorder than a real glass has, and the composition may really crystallise or unmix.", "cell": "Number 6 of 6. One cell's values scatter about the glass's.", "atoms_in_the_cell": {"As": 42, "Ge": 22, "S": 38}, "structure": {"method": "A learned potential's quench, last relaxed in r²SCAN+rVV10 by our DFT code.", "cubic_cell_side_angstrom": 13.886, "positions_angstrom": {"As": [[1.78, 13.64, 9.87], [7.28, 7.45, 3.71], [3.32, 3.11, 2.37], [6.09, 6.14, 12.45], [10.21, 6.37, 8.77], [3.73, 6.04, 13.12], [8.19, 0.76, 13.24], [9.21, 3.75, 0.43], [9.13, 8.33, 11.59], [4.95, 12.15, 8.26], [7.08, 10.81, 7.99], [2.34, 3.05, 6.73], [4.35, 6.8, 1.62], [13.19, 9.66, 11.68], [4.26, 9.51, 13.11], [7.28, 3.67, 2.06], [4.2, 5.16, 3.49], [1.22, 8.27, 0.31], [7.19, 4.7, 6.6], [6.11, 0.59, 0.72], [7.45, 1.24, 2.74], [5.66, 10.31, 11.28], [3.03, 11.6, 13.01], [5.64, 3.02, 0.28], [12.88, 2.06, 11.0], [4.0, 10.21, 9.47], [9.56, 5.3, 6.59], [2.14, 11.34, 10.72], [5.39, 7.98, 5.16], [1.04, 10.79, 0.34], [7.68, 2.23, 6.92], [1.57, 3.34, 4.3], [2.58, 7.98, 12.14], [6.77, 6.6, 1.01], [9.2, 10.77, 11.83], [2.87, 5.54, 6.72], [7.56, 3.14, 12.56], [13.86, 13.68, 11.59], [1.92, 5.77, 4.38], [9.81, 9.72, 9.69], [9.56, 1.12, 1.47], [12.88, 7.7, 13.15]], "Ge": [[6.92, 5.37, 8.89], [8.52, 9.48, 2.33], [13.04, 2.96, 3.55], [5.95, 10.3, 5.82], [5.87, 2.15, 9.36], [11.44, 3.38, 5.53], [3.05, 1.17, 11.38], [10.71, 12.11, 3.76], [11.33, 10.56, 13.01], [13.36, 11.18, 8.71], [11.9, 13.7, 6.58], [4.1, 8.77, 3.23], [0.02, 13.42, 3.76], [10.85, 5.5, 2.6], [1.41, 2.84, 13.26], [9.87, 12.63, 1.47], [10.26, 13.78, 9.81], [13.48, 5.02, 7.73], [2.28, 10.99, 2.45], [9.22, 7.25, 5.12], [6.72, 8.1, 11.08], [9.17, 11.02, 5.4]], "S": [[11.69, 12.52, 0.13], [12.13, 9.22, 9.7], [2.19, 13.0, 3.39], [8.4, 12.39, 7.05], [11.35, 1.22, 8.16], [12.87, 11.46, 3.61], [13.32, 1.09, 2.25], [9.86, 3.91, 3.79], [7.27, 11.08, 4.12], [5.19, 4.23, 9.79], [9.45, 9.04, 6.47], [0.1, 0.29, 5.86], [1.33, 6.4, 8.09], [9.75, 5.98, 0.7], [2.33, 3.3, 11.25], [1.85, 4.21, 1.08], [12.31, 12.51, 10.42], [7.17, 8.75, 0.59], [11.72, 11.56, 7.11], [12.72, 5.45, 5.73], [13.11, 2.95, 13.1], [8.13, 11.51, 0.83], [11.57, 8.92, 0.67], [5.5, 1.59, 7.2], [1.96, 9.18, 3.78], [10.59, 0.23, 4.8], [4.53, 10.75, 2.29], [12.88, 4.75, 2.08], [5.27, 0.83, 11.06], [8.08, 2.0, 9.15], [4.2, 11.66, 6.16], [0.46, 2.95, 7.86], [10.76, 1.5, 11.46], [6.25, 7.49, 8.93], [8.79, 5.27, 10.15], [2.45, 0.87, 13.54], [11.93, 4.93, 9.34], [10.96, 7.44, 3.71]]}}, "density": {"method": "The volume that VASP's r²SCAN+rVV10 gave after the learned potential's quench.", "known_error": "It was about 4% under the measured density in 32 chalcogenide glasses and films.", "g_per_cm3": 3.7}, "thermal_conductivity": {"method": "Calculated by the harmonic theory of Allen and Feldman, in r²SCAN+rVV10 without spin, by our plane-wave PAW DFT code. That relaxed the cell's atoms again at its volume, to 0.003 eV/Å, and found its force constants by perturbation theory, at 300 eV and Γ. They were interpolated to 4×4×4 wavevectors, with the long-ranged forces of the Born charges. A mode's diffusivity sums its couplings to the others by the heat flux, and we gave that sum's delta function a Gaussian's standard deviation of 0.55 meV, which is four spacings of the lower half of the modes. The modes have Bose–Einstein statistics, and the structure is frozen at every temperature. Anharmonicity, the long free paths of sound waves, any electrons' heat and a film's interfaces are left out.", "known_error": "It usually reads low, and it failed its check on changes. For about 35 chalcogenide glasses and films at room temperature, it gave a median of about 0.75 of the measured value, and 0.6 to 1.15 for eight in ten. Most bulk selenides read about 0.7, as did Ge₂Sb₂Te₅, the best-measured film, while one laboratory's films and two Te-rich glasses mostly read high. It followed the changes among bulk Ge–Ga–Se glasses, but among like tellurides it did worse than assuming none. Other temperatures are unchecked, and many such glasses soften or crystallise below 600 K.", "at_300_k_w_per_m_k": 0.165, "along_x_y_and_z_at_300_k_w_per_m_k": [0.18, 0.152, 0.165], "by_temperature_w_per_m_k": {"100 K": 0.14, "150 K": 0.154, "200 K": 0.16, "250 K": 0.163, "300 K": 0.165, "400 K": 0.167, "500 K": 0.168, "600 K": 0.169}}, "dielectric_response": {"method": "Perturbation theory in r²SCAN+rVV10 by our DFT code, on one shifted k-point, with the ions' part from the harmonic modes at Γ. One soft mode can dominate that part in a cell.", "known_error": "These weren't checked against measurements, and defect levels in a quenched cell's gap can inflate them. In 99 chalcogenide cells the electronic constant was a median 6% above that of a method in VASP, and the static one 9%. In this cell, the program warned that the k-points may be too few for this response.", "electronic_dielectric_constant": 8.16, "static_dielectric_constant": 13.7, "mean_born_charges_e": {"As": 0.24, "Ge": 2.38, "S": -1.65}}, "run_times": ["r²SCAN+rVV10 relaxation, perturbation theory with a field and Allen–Feldman sums in our DFT code (102 atoms): 734 s on 16 vCPUs (AMD EPYC)."]}